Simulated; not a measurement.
{"material": "amorphous Sr₀.₈Al₀.₂O₁.₁ on 4H-SiC", "family": "amorphous insulators on GaN and silicon carbide", "design": {"channel": "4H-SiC", "host": "Sr", "guest": "Al", "share": 0.2, "nitrogen": 0}, "what": "one cell of amorphous Sr₀.₈Al₀.₂O₁.₁", "formula": "Al10Sr40O55", "method": "Quenched from the melt with the learned potential PET-MAD, which also gave the vibrations, and relaxed with its cell in r²SCAN (our DFT code). The gap with vibrations is from one snapshot, so its difference from the gap at rest is noisy. A gap is at Γ. It passes over one filled level for every 20 anions, and up to as many empty ones that are spread over fewer than ten atoms. Our DFT code is version 0.2.0, and VASP is version 6.6.1, in our patched build r10. PET-MAD gives forces in two ways, as the gradient of its energy and by a quicker direct prediction, which needn't agree with it. This cell was quenched with the gradient, and the glasses in the method's own check against measurements with the direct forces. The optical permittivity is from r²SCAN in VASP.", "check_against_measurements": {"summary": "Barriers for holes were compared with 18 photoemission values from three groups, mostly of simple oxides on GaN. A change of insulator within one group's values was 0.63 eV off, against 1.03 eV for predicting no change, but among the metal oxides alone it was hardly better than predicting no change. Barriers for electrons failed the same check (1.6 eV off, no better than no change), and oxynitrides, the interface's own dipole and the other properties are unchecked.", "properties": {"barrier for holes": {"bar": "missed, with an error in a change of 0.63 eV, where 0.5 was allowed and predicting no change gives 1.03", "least_change_taken_as_resolved": "0.65 eV"}}, "failed": {"barrier for electrons": "an error in a change of 1.63 eV, against a bar of 0.50 and 1.60 for predicting no change"}}, "known_limit": "Against 12 measured cases on GaN and SiC, ten of this method's conduction edges were within about 0.8 eV, as often high as low. MgO's was about 3 eV too low, and that of an oxide of Al and Ti 1.5 eV too high. So a change in the barrier for electrons between insulators was no better than predicting none.", "caveats": ["By our own rule, a cell is partly crystallised if its cations' strongest Bragg peak is over half a perfect crystal's. Glassy ones have 0.15 to 0.4 of it, and some lie between.", "The hybrid's gaps of these glasses can miss those of real films by about 2 eV either way. Silica's is 9.9 eV against a measured 8.9 (Afanas'ev and Stesmans, 2000), and MgO's barriers on GaN are 2.3 eV for holes and 0.1 for electrons, against a measured 1.2 and 2.8 (Supardan and colleagues, 2019)."], "quench_ps": 13.8, "partly_crystallised": false, "density_g_cm3": 4.187, "optical_permittivity_zz": 3.125, "gap_ev": {"r2scan": 2.943, "hse06": 3.883, "dielectric_dependent_pbe0": 5.206, "dielectric_dependent_pbe0_with_vibrations": 5.027}, "cations": {"Al": {"anions_around": 4.0, "median_bond_angstrom": 1.776}, "Sr": {"anions_around": 5.625, "median_bond_angstrom": 2.546}}, "largest_force_left_ev_angstrom": 0.052, "structure_from_learned_potential": {"lattice_angstrom": [[12.29, 0.0, 0.0], [0.0, 12.29, 0.0], [0.0, 0.0, 12.29]], "sites_fractional": [["Al", 0.6826, 0.1433, 0.3226], ["O", 0.6514, 0.4691, 0.4717], ["O", 0.0446, 0.3084, 0.7674], ["Al", 0.3513, 0.0626, 0.563], ["Sr", 0.854, 0.1328, 0.088], ["O", 0.9394, 0.5314, 0.3792], ["O", 0.715, 0.6737, 0.6379], ["Sr", 0.0356, 0.2866, 0.5624], ["O", 0.9177, 0.0982, 0.8949], ["O", 0.3504, 0.6861, 0.7648], ["O", 0.8168, 0.1837, 0.2842], ["O", 0.9877, 0.047, 0.2558], ["O", 0.2063, 0.9932, 0.2712], ["O", 0.0835, 0.8724, 0.1127], ["Sr", 0.8629, 0.7868, 0.7267], ["Al", 0.5581, 0.0432, 0.1062], ["Sr", 0.1001, 0.6928, 0.0316], ["Sr", 0.0256, 0.9253, 0.9099], ["Al", 0.0761, 0.9294, 0.2422], ["Sr", 0.6397, 0.4806, 0.9024], ["O", 0.996, 0.565, 0.1264], ["Al", 0.5608, 0.3662, 0.4179], ["Sr", 0.3557, 0.0222, 0.8546], ["Sr", 0.85, 0.283, 0.8129], ["Sr", 0.9854, 0.5643, 0.8109], ["Sr", 0.8582, 0.9187, 0.4093], ["O", 0.9476, 0.7409, 0.9073], ["Sr", 0.6816, 0.0727, 0.8885], ["O", 0.7342, 0.7444, 0.4061], ["O", 0.5004, 0.1034, 0.9888], ["O", 0.0127, 0.9207, 0.71], ["O", 0.7507, 0.4645, 0.2076], ["Sr", 0.5641, 0.7867, 0.7765], ["Sr", 0.8484, 0.6353, 0.2355], ["O", 0.6724, 0.7213, 0.1669], ["Sr", 0.3658, 0.5125, 0.8832], ["O", 0.2714, 0.9442, 0.5848], ["O", 0.2328, 0.0937, 0.0112], ["O", 0.686, 0.9803, 0.0838], ["Sr", 0.3998, 0.2886, 0.6925], ["Al", 0.3222, 0.761, 0.885], ["O", 0.4693, 0.4241, 0.0314], ["Al", 0.3203, 0.6121, 0.4013], ["Sr", 0.3614, 0.4768, 0.189], ["Sr", 0.6078, 0.024, 0.5721], ["Sr", 0.3672, 0.2471, 0.02], ["O", 0.8316, 0.4674, 0.8651], ["Sr", 0.5359, 0.5665, 0.6085], ["O", 0.5849, 0.1437, 0.2136], ["O", 0.6051, 0.6685, 0.9214], ["Sr", 0.1418, 0.1759, 0.1915], ["Sr", 0.4971, 0.7317, 0.0656], ["Sr", 0.0684, 0.4374, 0.2528], ["Sr", 0.3027, 0.3528, 0.4408], ["O", 0.0241, 0.2669, 0.3537], ["O", 0.2477, 0.7086, 0.4833], ["O", 0.2221, 0.5294, 0.3343], ["O", 0.7434, 0.2702, 0.9978], ["O", 0.652, 0.2551, 0.4052], ["O", 0.8576, 0.3571, 0.5869], ["O", 0.9477, 0.095, 0.482], ["O", 0.209, 0.8487, 0.8759], ["O", 0.0346, 0.8488, 0.3529], ["O", 0.1716, 0.5064, 0.8187], ["O", 0.2981, 0.2873, 0.2162], ["O", 0.713, 0.1526, 0.7091], ["O", 0.5552, 0.8111, 0.5603], ["Sr", 0.8775, 0.4193, 0.0523], ["Sr", 0.0688, 0.6719, 0.4263], ["O", 0.7217, 0.8908, 0.8274], ["Sr", 0.1332, 0.0102, 0.465], ["Sr", 0.0899, 0.1991, 0.9243], ["Sr", 0.3923, 0.1113, 0.3034], ["O", 0.4179, 0.6702, 0.3113], ["Sr", 0.282, 0.9241, 0.0923], ["Sr", 0.393, 0.8361, 0.4591], ["O", 0.3782, 0.5326, 0.5041], ["O", 0.2165, 0.3764, 0.6309], ["O", 0.5046, 0.4139, 0.298], ["O", 0.4781, 0.3159, 0.52], ["O", 0.4245, 0.0934, 0.6829], ["O", 0.446, 0.0228, 0.4616], ["O", 0.3101, 0.6728, 0.0011], ["Al", 0.1725, 0.3719, 0.7693], ["Sr", 0.1645, 0.8153, 0.6807], ["O", 0.7737, 0.8935, 0.5798], ["O", 0.5274, 0.4327, 0.749], ["Sr", 0.8183, 0.3701, 0.3702], ["O", 0.2647, 0.1579, 0.496], ["Sr", 0.6153, 0.3324, 0.1413], ["O", 0.6911, 0.018, 0.3845], ["Sr", 0.7555, 0.7872, 0.9909], ["Sr", 0.6066, 0.5916, 0.3123], ["Sr", 0.6232, 0.8748, 0.2708], ["Al", 0.6931, 0.7782, 0.5409], ["O", 0.2702, 0.3025, 0.8513], ["O", 0.4654, 0.9541, 0.1751], ["O", 0.0103, 0.2746, 0.0856], ["O", 0.0203, 0.648, 0.6276], ["Al", 0.9422, 0.1499, 0.3479], ["Sr", 0.6678, 0.3139, 0.6189], ["O", 0.429, 0.8528, 0.9167], ["Sr", 0.2345, 0.5746, 0.6372], ["Sr", 0.8453, 0.5501, 0.5543], ["Sr", 0.8763, 0.0472, 0.6725]]}, "structure_after_r2scan": {"lattice_angstrom": [[12.274, -0.088, 0.339], [-0.088, 12.434, -0.299], [0.339, -0.299, 12.112]], "sites_fractional": [["Al", 0.6849, 0.1399, 0.3359], ["O", 0.6574, 0.4694, 0.4698], ["O", 0.039, 0.3315, 0.7736], ["Al", 0.3615, 0.0503, 0.556], ["Sr", 0.8599, 0.1308, 0.0918], ["O", 0.9393, 0.5186, 0.3747], ["O", 0.7002, 0.6775, 0.6485], ["Sr", 0.0263, 0.2954, 0.5613], ["O", 0.9275, 0.1021, 0.8839], ["O", 0.3667, 0.6969, 0.7315], ["O", 0.8194, 0.1821, 0.296], ["O", 0.9864, 0.0461, 0.2504], ["O", 0.2078, 0.0018, 0.2581], ["O", 0.0884, 0.8765, 0.1009], ["Sr", 0.8621, 0.7821, 0.7292], ["Al", 0.5687, 0.0406, 0.1179], ["Sr", 0.1016, 0.6943, 0.0206], ["Sr", 0.0244, 0.9257, 0.9077], ["Al", 0.08, 0.9341, 0.2349], ["Sr", 0.6326, 0.4987, 0.9161], ["O", 0.9978, 0.5672, 0.1267], ["Al", 0.5636, 0.3669, 0.4241], ["Sr", 0.3199, 0.0078, 0.8096], ["Sr", 0.846, 0.2855, 0.8158], ["Sr", 0.9781, 0.5578, 0.8097], ["Sr", 0.8607, 0.9177, 0.4106], ["O", 0.9473, 0.7414, 0.9042], ["Sr", 0.6822, 0.0816, 0.8983], ["O", 0.8177, 0.7238, 0.4396], ["O", 0.5167, 0.1233, 0.0198], ["O", 0.0069, 0.9133, 0.6963], ["O", 0.7436, 0.4558, 0.2067], ["Sr", 0.5862, 0.7945, 0.7949], ["Sr", 0.8373, 0.6272, 0.245], ["O", 0.6647, 0.7318, 0.1992], ["Sr", 0.3629, 0.5126, 0.8847], ["O", 0.27, 0.9515, 0.6121], ["O", 0.2282, 0.093, 0.983], ["O", 0.6995, 0.9916, 0.0803], ["Sr", 0.395, 0.2885, 0.6928], ["Al", 0.3274, 0.7659, 0.8614], ["O", 0.4673, 0.4201, 0.0272], ["Al", 0.3098, 0.6251, 0.382], ["Sr", 0.3649, 0.4604, 0.1933], ["Sr", 0.6159, 0.04, 0.5762], ["Sr", 0.3682, 0.2401, 0.008], ["O", 0.8204, 0.4673, 0.8758], ["Sr", 0.5294, 0.5601, 0.613], ["O", 0.5867, 0.1333, 0.2353], ["O", 0.6077, 0.6877, 0.9419], ["Sr", 0.141, 0.1749, 0.1868], ["Sr", 0.4824, 0.7383, 0.092], ["Sr", 0.0682, 0.4354, 0.2479], ["Sr", 0.3071, 0.3429, 0.4294], ["O", 0.0287, 0.2634, 0.3549], ["O", 0.2314, 0.7212, 0.4685], ["O", 0.2204, 0.5153, 0.3495], ["O", 0.7535, 0.2583, 0.0026], ["O", 0.6432, 0.2477, 0.4285], ["O", 0.8524, 0.3649, 0.594], ["O", 0.9538, 0.0943, 0.487], ["O", 0.2047, 0.8402, 0.8566], ["O", 0.0423, 0.8587, 0.3496], ["O", 0.1748, 0.5243, 0.8078], ["O", 0.3061, 0.2704, 0.212], ["O", 0.712, 0.1599, 0.7137], ["O", 0.5818, 0.7572, 0.4749], ["Sr", 0.8765, 0.417, 0.0555], ["Sr", 0.0454, 0.68, 0.4215], ["O", 0.7418, 0.8985, 0.8409], ["Sr", 0.1381, 0.9995, 0.4697], ["Sr", 0.09, 0.2107, 0.9171], ["Sr", 0.3856, 0.0926, 0.3013], ["O", 0.3977, 0.6525, 0.2653], ["Sr", 0.2873, 0.9315, 0.0679], ["Sr", 0.3982, 0.798, 0.5404], ["O", 0.395, 0.5858, 0.4849], ["O", 0.2174, 0.376, 0.6236], ["O", 0.5016, 0.3994, 0.3056], ["O", 0.4692, 0.355, 0.5332], ["O", 0.4351, 0.0994, 0.6695], ["O", 0.4511, 0.9801, 0.4598], ["O", 0.3148, 0.688, 0.9805], ["Al", 0.1706, 0.3867, 0.7665], ["Sr", 0.1477, 0.8009, 0.6713], ["O", 0.7489, 0.8933, 0.5879], ["O", 0.5223, 0.4372, 0.7616], ["Sr", 0.8138, 0.3694, 0.3667], ["O", 0.2884, 0.143, 0.4837], ["Sr", 0.6071, 0.3132, 0.1358], ["O", 0.6977, 0.0167, 0.3922], ["Sr", 0.7552, 0.804, 0.0149], ["Sr", 0.5796, 0.5958, 0.3292], ["Sr", 0.5827, 0.8797, 0.3157], ["Al", 0.7082, 0.7635, 0.5347], ["O", 0.2623, 0.322, 0.8501], ["O", 0.47, 0.9435, 0.1651], ["O", 0.0147, 0.2804, 0.09], ["O", 0.0174, 0.6414, 0.6274], ["Al", 0.945, 0.1474, 0.3532], ["Sr", 0.6666, 0.322, 0.6303], ["O", 0.4218, 0.8719, 0.8895], ["Sr", 0.2281, 0.57, 0.6145], ["Sr", 0.8409, 0.5526, 0.5533], ["Sr", 0.8717, 0.04, 0.6853]]}, "run_times": ["r²SCAN and HSE06 on the channel's crystal in our DFT code (8 atoms): 8 s on 16 vCPUs (Intel Xeon).", "melt and quench of the insulator on the channel with PET-MAD, 10 runs (285 atoms): 1,040 to 2,829 s each on 16 vCPUs (AMD EPYC).", "r²SCAN relaxation of the stack in our DFT code, 10 runs (381 atoms): 298 to 1,256 s each on 16 vCPUs (Intel Xeon).", "melt, quench and vibrations of the glass with PET-MAD, on its energy's gradient, 6 runs (105 atoms): 1,636 to 2,085 s each on 4 vCPUs (Intel Xeon).", "r²SCAN relaxation of the glass in our DFT code, 6 runs (105 atoms): 107 to 632 s each on 16 vCPUs (AMD EPYC, Intel Xeon).", "levels of the glass in our DFT code, once with HSE06 and twice with dielectric-dependent PBE0, 6 runs (105 atoms): 233 to 702 s each on 16 vCPUs (AMD EPYC, Intel Xeon)."]}